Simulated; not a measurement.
{"material": "amorphous Lu₀.₆Sc₀.₄O₁.₅ on 4H-SiC", "family": "amorphous insulators on GaN and silicon carbide", "design": {"channel": "4H-SiC", "host": "Lu", "guest": "Sc", "share": 0.4, "nitrogen": 0}, "what": "one periodic stack of amorphous Lu₀.₆Sc₀.₄O₁.₅ and 4H-SiC(0001), with two interfaces", "formula": "Lu23Sc15C120H24O69Si120", "method": "Quenched from the melt with the learned potential PET-MAD, and partly relaxed in r²SCAN with the channel's inner planes held. The barriers use this stack's line-up, HSE06 edges for the channel, and dielectric-dependent PBE0 edges for the vibrating glass. The channel is two mirrored halves, whose backs are capped with hydrogen and face each other across a gap.", "check_against_measurements": {"summary": "Barriers for holes were compared with 18 photoemission values from three groups, mostly of simple oxides on GaN. A change of insulator within one group's values was 0.63 eV off, against 1.03 eV for predicting no change, but among the metal oxides alone it was hardly better than predicting no change. Barriers for electrons failed the same check (1.6 eV off, no better than no change), and oxynitrides, the interface's own dipole and the other properties are unchecked.", "properties": {"barrier for holes": {"bar": "missed, with an error in a change of 0.63 eV, where 0.5 was allowed and predicting no change gives 1.03", "least_change_taken_as_resolved": "0.65 eV"}}, "failed": {"barrier for electrons": "an error in a change of 1.63 eV, against a bar of 0.50 and 1.60 for predicting no change"}}, "known_limit": "Against 12 measured cases on GaN and SiC, ten of this method's conduction edges were within about 0.8 eV, as often high as low. MgO's was about 3 eV too low, and that of an oxide of Al and Ti 1.5 eV too high. So a change in the barrier for electrons between insulators was no better than predicting none.", "caveats": ["By our own rule, a cell is partly crystallised if its cations' strongest Bragg peak is over half a perfect crystal's. Glassy ones have 0.15 to 0.4 of it, and some lie between.", "The hybrid's gaps of these glasses can miss those of real films by about 2 eV either way. Silica's is 9.9 eV against a measured 8.9 (Afanas'ev and Stesmans, 2000), and MgO's barriers on GaN are 2.3 eV for holes and 0.1 for electrons, against a measured 1.2 and 2.8 (Supardan and colleagues, 2019)."], "quench_ps": 13.8, "partly_crystallised": false, "strongest_bragg_peak_of_the_cations": 0.289, "barriers_ev": {"electrons": 0.135, "holes": 2.491}, "r2scan_gap_at_one_k_point_ev": 2.659, "largest_force_left_ev_angstrom": 0.066, "structure_from_learned_potential": {"lattice_angstrom": [[9.228, 5.328, 0.0], [-9.228, 5.328, 0.0], [0.0, 0.0, 44.13]], "sites_fractional": [["Si", 0.9981, 0.4992, 0.6209], ["Si", 0.1681, 0.8368, 0.6227], ["Si", 0.0024, 0.0002, 0.6236], ["Si", 0.1694, 0.3342, 0.6219], ["Si", 0.3299, 0.6634, 0.6211], ["Si", 0.337, 0.1706, 0.6211], ["Si", 0.5032, 0.5029, 0.6189], ["Si", 0.6645, 0.8284, 0.6194], ["Si", 0.4996, 0.9914, 0.6215], ["Si", 0.6644, 0.3269, 0.6211], ["Si", 0.8312, 0.6663, 0.6226], ["Si", 0.8316, 0.1629, 0.6215], ["C", 0.1646, 0.6675, 0.6077], ["C", 0.3351, 0.0003, 0.6079], ["C", 0.1666, 0.1659, 0.6077], ["C", 0.3322, 0.4992, 0.6064], ["C", 0.4973, 0.8272, 0.606], ["C", 0.5022, 0.3334, 0.6062], ["C", 0.6704, 0.6673, 0.6053], ["C", 0.8347, 0.9983, 0.6077], ["C", 0.6652, 0.1613, 0.6069], ["C", 0.8313, 0.4988, 0.6079], ["C", 0.0001, 0.8331, 0.6084], ["C", 0.9997, 0.3322, 0.6077], ["Si", 0.1662, 0.6671, 0.5643], ["Si", 0.3335, 1.0, 0.5645], ["Si", 0.1662, 0.1663, 0.5645], ["Si", 0.3327, 0.4999, 0.5638], ["Si", 0.4993, 0.8321, 0.5637], ["Si", 0.5004, 0.333, 0.5637], ["Si", 0.6679, 0.667, 0.5634], ["Si", 0.8341, 0.9999, 0.5644], ["Si", 0.6662, 0.1655, 0.5641], ["Si", 0.8328, 0.5001, 0.5644], ["Si", 0.9999, 0.8334, 0.5648], ["Si", 1.0, 0.3331, 0.5643], ["C", 0.1667, 0.5, 0.5498], ["C", 0.3333, 0.8333, 0.5498], ["C", 0.1667, 1.0, 0.5498], ["C", 0.3333, 0.3333, 0.5498], ["C", 0.5, 0.6667, 0.5498], ["C", 0.5, 0.1667, 0.5498], ["C", 0.6667, 0.5, 0.5498], ["C", 0.8333, 0.8333, 0.5498], ["C", 0.6667, 1.0, 0.5498], ["C", 0.8333, 0.3333, 0.5498], ["C", 0.0, 0.6667, 0.5498], ["C", 0.0, 0.1667, 0.5498], ["Si", 0.1667, 0.5, 0.5069], ["Si", 0.3333, 0.8333, 0.5069], ["Si", 0.1667, 1.0, 0.5069], ["Si", 0.3333, 0.3333, 0.5069], ["Si", 0.5, 0.6667, 0.5069], ["Si", 0.5, 0.1667, 0.5069], ["Si", 0.6667, 0.5, 0.5069], ["Si", 0.8333, 0.8333, 0.5069], ["Si", 0.6667, 1.0, 0.5069], ["Si", 0.8333, 0.3333, 0.5069], ["Si", 0.0, 0.6667, 0.5069], ["Si", 0.0, 0.1667, 0.5069], ["C", 0.1667, 0.6667, 0.4926], ["C", 0.3333, 0.0, 0.4926], ["C", 0.1667, 0.1667, 0.4926], ["C", 0.3333, 0.5, 0.4926], ["C", 0.5, 0.8333, 0.4926], ["C", 0.5, 0.3333, 0.4926], ["C", 0.6667, 0.6667, 0.4926], ["C", 0.8333, 0.0, 0.4926], ["C", 0.6667, 0.1667, 0.4926], ["C", 0.8333, 0.5, 0.4926], ["C", 0.0, 0.8333, 0.4926], ["C", 0.0, 0.3333, 0.4926], ["Si", 0.1667, 0.6667, 0.4498], ["Si", 0.3333, 0.0, 0.4498], ["Si", 0.1667, 0.1667, 0.4498], ["Si", 0.3333, 0.5, 0.4498], ["Si", 0.5, 0.8333, 0.4498], ["Si", 0.5, 0.3333, 0.4498], ["Si", 0.6667, 0.6667, 0.4498], ["Si", 0.8333, 0.0, 0.4498], ["Si", 0.6667, 0.1667, 0.4498], ["Si", 0.8333, 0.5, 0.4498], ["Si", 0.0, 0.8333, 0.4498], ["Si", 0.0, 0.3333, 0.4498], ["C", 1.0, 0.5, 0.4357], ["C", 0.1667, 0.8333, 0.4357], ["C", 0.0, 0.0, 0.4357], ["C", 0.1667, 0.3333, 0.4357], ["C", 0.3333, 0.6667, 0.4357], ["C", 0.3333, 0.1667, 0.4357], ["C", 0.5, 0.5, 0.4357], ["C", 0.6667, 0.8333, 0.4357], ["C", 0.5, 1.0, 0.4357], ["C", 0.6667, 0.3333, 0.4357], ["C", 0.8333, 0.6667, 0.4357], ["C", 0.8333, 0.1667, 0.4357], ["Si", 1.0, 0.5, 0.3928], ["Si", 0.1667, 0.8333, 0.3928], ["Si", 0.0, 0.0, 0.3928], ["Si", 0.1667, 0.3333, 0.3928], ["Si", 0.3333, 0.6667, 0.3928], ["Si", 0.3333, 0.1667, 0.3928], ["Si", 0.5, 0.5, 0.3928], ["Si", 0.6667, 0.8333, 0.3928], ["Si", 0.5, 1.0, 0.3928], ["Si", 0.6667, 0.3333, 0.3928], ["Si", 0.8333, 0.6667, 0.3928], ["Si", 0.8333, 0.1667, 0.3928], ["C", 0.1667, 0.6667, 0.3785], ["C", 0.3333, 0.0, 0.3785], ["C", 0.1667, 0.1667, 0.3785], ["C", 0.3333, 0.5, 0.3785], ["C", 0.5, 0.8333, 0.3785], ["C", 0.5, 0.3333, 0.3785], ["C", 0.6667, 0.6667, 0.3785], ["C", 0.8333, 0.0, 0.3785], ["C", 0.6667, 0.1667, 0.3785], ["C", 0.8333, 0.5, 0.3785], ["C", 0.0, 0.8333, 0.3785], ["C", 0.0, 0.3333, 0.3785], ["H", 0.1667, 0.6667, 0.3542], ["H", 0.3333, 0.0, 0.3542], ["H", 0.1667, 0.1667, 0.3542], ["H", 0.3333, 0.5, 0.3542], ["H", 0.5, 0.8333, 0.3542], ["H", 0.5, 0.3333, 0.3542], ["H", 0.6667, 0.6667, 0.3542], ["H", 0.8333, 0.0, 0.3542], ["H", 0.6667, 0.1667, 0.3542], ["H", 0.8333, 0.5, 0.3542], ["H", 0.0, 0.8333, 0.3542], ["H", 0.0, 0.3333, 0.3542], ["Si", 0.0032, 0.5091, 0.0003], ["Si", 0.1646, 0.8385, 0.0004], ["Si", 0.0061, 0.0106, 0.0004], ["Si", 0.1617, 0.3396, 0.0008], ["Si", 0.3345, 0.6717, 0.9998], ["Si", 0.3364, 0.1708, 0.0002], ["Si", 0.4994, 0.5043, 0.9999], ["Si", 0.6686, 0.8393, 0.999], ["Si", 0.4999, 0.003, 0.9986], ["Si", 0.6704, 0.3385, 0.9995], ["Si", 0.835, 0.6729, 0.0002], ["Si", 0.8327, 0.1685, 0.9994], ["C", 0.1698, 0.673, 0.0145], ["C", 0.3353, 0.0039, 0.0139], ["C", 0.1716, 0.1753, 0.0146], ["C", 0.3335, 0.5046, 0.0141], ["C", 0.5021, 0.8384, 0.0135], ["C", 0.5034, 0.3387, 0.0137], ["C", 0.6661, 0.6712, 0.0136], ["C", 0.8343, 0.0037, 0.0139], ["C", 0.6658, 0.169, 0.0132], ["C", 0.8339, 0.5052, 0.0142], ["C", 0.9995, 0.8391, 0.0147], ["C", 0.9955, 0.3367, 0.0146], ["Si", 0.1674, 0.6676, 0.0571], ["Si", 0.3339, 0.0006, 0.0569], ["Si", 0.1677, 0.1681, 0.0571], ["Si", 0.3334, 0.5008, 0.057], ["Si", 0.5004, 0.8344, 0.0567], ["Si", 0.5007, 0.3343, 0.0569], ["Si", 0.6665, 0.6676, 0.0568], ["Si", 0.8333, 0.0005, 0.0568], ["Si", 0.6664, 0.1669, 0.0566], ["Si", 0.8333, 0.5007, 0.057], ["Si", 0.9998, 0.8341, 0.0571], ["Si", 0.9988, 0.3335, 0.0571], ["C", 0.1667, 0.5, 0.0712], ["C", 0.3333, 0.8333, 0.0712], ["C", 0.1667, 1.0, 0.0712], ["C", 0.3333, 0.3333, 0.0712], ["C", 0.5, 0.6667, 0.0712], ["C", 0.5, 0.1667, 0.0712], ["C", 0.6667, 0.5, 0.0712], ["C", 0.8333, 0.8333, 0.0712], ["C", 0.6667, 1.0, 0.0712], ["C", 0.8333, 0.3333, 0.0712], ["C", 0.0, 0.6667, 0.0712], ["C", 0.0, 0.1667, 0.0712], ["Si", 0.1667, 0.5, 0.1141], ["Si", 0.3333, 0.8333, 0.1141], ["Si", 0.1667, 1.0, 0.1141], ["Si", 0.3333, 0.3333, 0.1141], ["Si", 0.5, 0.6667, 0.1141], ["Si", 0.5, 0.1667, 0.1141], ["Si", 0.6667, 0.5, 0.1141], ["Si", 0.8333, 0.8333, 0.1141], ["Si", 0.6667, 1.0, 0.1141], ["Si", 0.8333, 0.3333, 0.1141], ["Si", 0.0, 0.6667, 0.1141], ["Si", 0.0, 0.1667, 0.1141], ["C", 0.1667, 0.6667, 0.1284], ["C", 0.3333, 0.0, 0.1284], ["C", 0.1667, 0.1667, 0.1284], ["C", 0.3333, 0.5, 0.1284], ["C", 0.5, 0.8333, 0.1284], ["C", 0.5, 0.3333, 0.1284], ["C", 0.6667, 0.6667, 0.1284], ["C", 0.8333, 0.0, 0.1284], ["C", 0.6667, 0.1667, 0.1284], ["C", 0.8333, 0.5, 0.1284], ["C", 0.0, 0.8333, 0.1284], ["C", 0.0, 0.3333, 0.1284], ["Si", 0.1667, 0.6667, 0.1712], ["Si", 0.3333, 0.0, 0.1712], ["Si", 0.1667, 0.1667, 0.1712], ["Si", 0.3333, 0.5, 0.1712], ["Si", 0.5, 0.8333, 0.1712], ["Si", 0.5, 0.3333, 0.1712], ["Si", 0.6667, 0.6667, 0.1712], ["Si", 0.8333, 0.0, 0.1712], ["Si", 0.6667, 0.1667, 0.1712], ["Si", 0.8333, 0.5, 0.1712], ["Si", 0.0, 0.8333, 0.1712], ["Si", 0.0, 0.3333, 0.1712], ["C", 1.0, 0.5, 0.1853], ["C", 0.1667, 0.8333, 0.1853], ["C", 0.0, 0.0, 0.1853], ["C", 0.1667, 0.3333, 0.1853], ["C", 0.3333, 0.6667, 0.1853], ["C", 0.3333, 0.1667, 0.1853], ["C", 0.5, 0.5, 0.1853], ["C", 0.6667, 0.8333, 0.1853], ["C", 0.5, 1.0, 0.1853], ["C", 0.6667, 0.3333, 0.1853], ["C", 0.8333, 0.6667, 0.1853], ["C", 0.8333, 0.1667, 0.1853], ["Si", 1.0, 0.5, 0.2282], ["Si", 0.1667, 0.8333, 0.2282], ["Si", 0.0, 0.0, 0.2282], ["Si", 0.1667, 0.3333, 0.2282], ["Si", 0.3333, 0.6667, 0.2282], ["Si", 0.3333, 0.1667, 0.2282], ["Si", 0.5, 0.5, 0.2282], ["Si", 0.6667, 0.8333, 0.2282], ["Si", 0.5, 1.0, 0.2282], ["Si", 0.6667, 0.3333, 0.2282], ["Si", 0.8333, 0.6667, 0.2282], ["Si", 0.8333, 0.1667, 0.2282], ["C", 0.1667, 0.6667, 0.2425], ["C", 0.3333, 0.0, 0.2425], ["C", 0.1667, 0.1667, 0.2425], ["C", 0.3333, 0.5, 0.2425], ["C", 0.5, 0.8333, 0.2425], ["C", 0.5, 0.3333, 0.2425], ["C", 0.6667, 0.6667, 0.2425], ["C", 0.8333, 0.0, 0.2425], ["C", 0.6667, 0.1667, 0.2425], ["C", 0.8333, 0.5, 0.2425], ["C", 0.0, 0.8333, 0.2425], ["C", 0.0, 0.3333, 0.2425], ["H", 0.1667, 0.6667, 0.2668], ["H", 0.3333, 0.0, 0.2668], ["H", 0.1667, 0.1667, 0.2668], ["H", 0.3333, 0.5, 0.2668], ["H", 0.5, 0.8333, 0.2668], ["H", 0.5, 0.3333, 0.2668], ["H", 0.6667, 0.6667, 0.2668], ["H", 0.8333, 0.0, 0.2668], ["H", 0.6667, 0.1667, 0.2668], ["H", 0.8333, 0.5, 0.2668], ["H", 0.0, 0.8333, 0.2668], ["H", 0.0, 0.3333, 0.2668], ["Lu", 0.2918, 0.5713, 0.7463], ["Sc", 0.7777, 0.479, 0.6878], ["O", 0.3588, 0.2015, 0.8517], ["O", 0.0038, 0.9938, 0.6615], ["O", 0.0319, 0.8753, 0.9016], ["Lu", 0.6633, 0.8732, 0.7579], ["O", 0.2201, 0.3799, 0.842], ["O", 0.1584, 0.8429, 0.9641], ["O", 0.3158, 0.6874, 0.8381], ["Lu", 0.8198, 0.849, 0.6874], ["O", 0.1803, 0.1983, 0.8969], ["O", 0.9573, 0.6108, 0.7137], ["O", 0.3482, 0.7738, 0.7203], ["Sc", 0.9834, 0.1537, 0.8782], ["Sc", 0.4902, 0.7642, 0.6876], ["O", 0.8242, 0.6664, 0.6606], ["O", 0.1845, 0.8607, 0.8488], ["O", 0.5142, 0.5677, 0.8543], ["O", 0.3587, 0.1065, 0.7753], ["O", 0.1122, 0.4626, 0.7165], ["O", 0.8206, 0.9849, 0.9014], ["O", 0.5115, 0.5167, 0.6547], ["O", 0.6663, 0.3129, 0.6581], ["Lu", 0.4749, 0.201, 0.8156], ["O", 0.5092, 0.0238, 0.8344], ["O", 0.821, 0.1605, 0.9618], ["O", 0.008, 0.5221, 0.964], ["O", 0.9964, 0.4975, 0.6591], ["Sc", 0.9326, 0.9051, 0.8152], ["Lu", 0.2012, 0.5241, 0.875], ["Sc", 0.3858, 0.9712, 0.7451], ["Lu", 0.8973, 0.3553, 0.9345], ["O", 0.4991, 0.9997, 0.9602], ["Lu", 0.2829, 0.8122, 0.9338], ["O", 0.7004, 0.3147, 0.829], ["Sc", 0.1921, 0.0299, 0.8745], ["O", 0.9023, 0.277, 0.7803], ["O", 0.6585, 0.8155, 0.6565], ["Lu", 0.9749, 0.7454, 0.7501], ["O", 0.5072, 0.829, 0.9034], ["Lu", 0.1421, 0.6972, 0.8136], ["O", 0.6772, 0.6865, 0.9117], ["Lu", 0.0588, 0.2502, 0.8065], ["O", 0.4385, 0.084, 0.7089], ["O", 0.7551, 0.9263, 0.8052], ["Lu", 0.6755, 0.7712, 0.8696], ["O", 0.1729, 0.3409, 0.6593], ["Lu", 0.2786, 0.3045, 0.938], ["O", 0.2502, 0.3687, 0.7763], ["Lu", 0.4084, 0.5269, 0.8118], ["Sc", 0.3816, 0.3722, 0.8738], ["O", 0.1762, 0.6866, 0.896], ["O", 0.1667, 0.9184, 0.731], ["O", 0.0347, 0.0487, 0.8472], ["O", 0.6686, 0.8437, 0.9609], ["Lu", 0.6863, 0.5092, 0.9311], ["Lu", 0.6113, 0.5408, 0.7499], ["Sc", 0.6767, 0.0059, 0.9288], ["Lu", 0.4988, 0.1671, 0.9286], ["O", 0.5053, 0.9691, 0.6579], ["O", 0.8033, 0.5169, 0.7656], ["Lu", 0.7108, 0.1091, 0.8078], ["Sc", 0.0017, 0.3317, 0.682], ["O", 0.974, 0.5358, 0.8417], ["O", 0.3416, 0.1865, 0.6579], ["O", 0.8331, 0.1636, 0.659], ["O", 0.6956, 0.184, 0.9072], ["O", 0.018, 0.0292, 0.9641], ["O", 0.833, 0.4853, 0.9009], ["Sc", 0.488, 0.6636, 0.933], ["O", 0.5018, 0.6648, 0.7729], ["O", 0.3491, 0.1766, 0.963], ["O", 0.6772, 0.3394, 0.9616], ["O", 0.1275, 0.6125, 0.7695], ["O", 0.351, 0.9943, 0.9006], ["O", 0.6755, 0.9293, 0.7097], ["Sc", 0.2199, 0.1595, 0.7578], ["O", 0.0003, 0.3477, 0.8934], ["Sc", 0.9327, 0.4284, 0.748], ["O", 0.5983, 0.428, 0.7109], ["Lu", 0.643, 0.126, 0.6896], ["O", 0.4876, 0.3454, 0.9101], ["O", 0.4948, 0.5046, 0.962], ["Lu", 0.8905, 0.8684, 0.9345], ["O", 0.8293, 0.6762, 0.963], ["O", 0.0445, 0.0646, 0.7832], ["O", 0.3374, 0.4976, 0.9073], ["O", 0.788, 0.7639, 0.7371], ["Lu", 0.9869, 0.6893, 0.8778], ["Lu", 0.3909, 0.382, 0.6885], ["O", 0.2283, 0.1968, 0.7144], ["Sc", 0.8232, 0.332, 0.866], ["O", 0.1475, 0.3466, 0.9644], ["Lu", 0.7803, 0.5356, 0.8137], ["O", 0.3466, 0.682, 0.9623], ["O", 0.5726, 0.0064, 0.7676], ["O", 0.1743, 0.8484, 0.6605], ["O", 0.4537, 0.5836, 0.7143], ["O", 0.8228, 0.7221, 0.8473], ["O", 0.8231, 0.3162, 0.7099], ["Lu", 0.1565, 0.6785, 0.6901], ["O", 0.8797, 0.1978, 0.8435], ["Sc", 0.2388, 0.0367, 0.6905], ["Sc", 0.3791, 0.8792, 0.864], ["O", 0.5511, 0.4418, 0.7983], ["O", 0.3194, 0.6646, 0.6585], ["O", 0.9806, 0.7555, 0.7984]]}, "structure_after_r2scan": {"lattice_angstrom": [[9.228, 5.328, 0.0], [-9.228, 5.328, 0.0], [0.0, 0.0, 44.13]], "sites_fractional": [["Si", 0.999, 0.4978, 0.6211], ["Si", 0.1677, 0.8344, 0.6221], ["Si", 0.9998, 0.997, 0.6227], ["Si", 0.17, 0.3316, 0.6218], ["Si", 0.3302, 0.6634, 0.6212], ["Si", 0.3358, 0.1671, 0.6205], ["Si", 0.5013, 0.5043, 0.6203], ["Si", 0.665, 0.829, 0.6194], ["Si", 0.4986, 0.9938, 0.6207], ["Si", 0.6646, 0.3248, 0.6209], ["Si", 0.8309, 0.6624, 0.6223], ["Si", 0.8316, 0.1612, 0.6207], ["C", 0.1649, 0.6659, 0.6076], ["C", 0.3335, 0.9988, 0.607], ["C", 0.1662, 0.1638, 0.6076], ["C", 0.3318, 0.4986, 0.6065], ["C", 0.4976, 0.8279, 0.6063], ["C", 0.5017, 0.3345, 0.6071], ["C", 0.6692, 0.6656, 0.606], ["C", 0.8338, 0.997, 0.607], ["C", 0.6657, 0.161, 0.6062], ["C", 0.8319, 0.4966, 0.6078], ["C", 0.9991, 0.8302, 0.6082], ["C", 0.0007, 0.3311, 0.6078], ["Si", 0.1663, 0.6667, 0.5643], ["Si", 0.3331, 0.9997, 0.5642], ["Si", 0.1662, 0.1659, 0.5644], ["Si", 0.3328, 0.4997, 0.564], ["Si", 0.4993, 0.8321, 0.5638], ["Si", 0.5004, 0.3336, 0.5642], ["Si", 0.6675, 0.6664, 0.5637], ["Si", 0.8336, 0.9995, 0.5641], ["Si", 0.6664, 0.1655, 0.5639], ["Si", 0.833, 0.4997, 0.5644], ["Si", 0.9996, 0.8327, 0.5647], ["Si", 0.0003, 0.333, 0.5644], ["C", 0.1667, 0.5, 0.5498], ["C", 0.3333, 0.8333, 0.5498], ["C", 0.1667, 1.0, 0.5498], ["C", 0.3333, 0.3333, 0.5498], ["C", 0.5, 0.6667, 0.5498], ["C", 0.5, 0.1667, 0.5498], ["C", 0.6667, 0.5, 0.5498], ["C", 0.8333, 0.8333, 0.5498], ["C", 0.6667, 1.0, 0.5498], ["C", 0.8333, 0.3333, 0.5498], ["C", 0.0, 0.6667, 0.5498], ["C", 0.0, 0.1667, 0.5498], ["Si", 0.1667, 0.5, 0.5069], ["Si", 0.3333, 0.8333, 0.5069], ["Si", 0.1667, 1.0, 0.5069], ["Si", 0.3333, 0.3333, 0.5069], ["Si", 0.5, 0.6667, 0.5069], ["Si", 0.5, 0.1667, 0.5069], ["Si", 0.6667, 0.5, 0.5069], ["Si", 0.8333, 0.8333, 0.5069], ["Si", 0.6667, 1.0, 0.5069], ["Si", 0.8333, 0.3333, 0.5069], ["Si", 0.0, 0.6667, 0.5069], ["Si", 0.0, 0.1667, 0.5069], ["C", 0.1667, 0.6667, 0.4926], ["C", 0.3333, 0.0, 0.4926], ["C", 0.1667, 0.1667, 0.4926], ["C", 0.3333, 0.5, 0.4926], ["C", 0.5, 0.8333, 0.4926], ["C", 0.5, 0.3333, 0.4926], ["C", 0.6667, 0.6667, 0.4926], ["C", 0.8333, 0.0, 0.4926], ["C", 0.6667, 0.1667, 0.4926], ["C", 0.8333, 0.5, 0.4926], ["C", 0.0, 0.8333, 0.4926], ["C", 0.0, 0.3333, 0.4926], ["Si", 0.1667, 0.6667, 0.4498], ["Si", 0.3333, 0.0, 0.4498], ["Si", 0.1667, 0.1667, 0.4498], ["Si", 0.3333, 0.5, 0.4498], ["Si", 0.5, 0.8333, 0.4498], ["Si", 0.5, 0.3333, 0.4498], ["Si", 0.6667, 0.6667, 0.4498], ["Si", 0.8333, 0.0, 0.4498], ["Si", 0.6667, 0.1667, 0.4498], ["Si", 0.8333, 0.5, 0.4498], ["Si", 0.0, 0.8333, 0.4498], ["Si", 0.0, 0.3333, 0.4498], ["C", 1.0, 0.5, 0.4357], ["C", 0.1667, 0.8333, 0.4357], ["C", 0.0, 0.0, 0.4357], ["C", 0.1667, 0.3333, 0.4357], ["C", 0.3333, 0.6667, 0.4357], ["C", 0.3333, 0.1667, 0.4357], ["C", 0.5, 0.5, 0.4357], ["C", 0.6667, 0.8333, 0.4357], ["C", 0.5, 1.0, 0.4357], ["C", 0.6667, 0.3333, 0.4357], ["C", 0.8333, 0.6667, 0.4357], ["C", 0.8333, 0.1667, 0.4357], ["Si", 1.0, 0.5, 0.3928], ["Si", 0.1667, 0.8333, 0.3928], ["Si", 0.0, 0.0, 0.3928], ["Si", 0.1667, 0.3333, 0.3928], ["Si", 0.3333, 0.6667, 0.3928], ["Si", 0.3333, 0.1667, 0.3928], ["Si", 0.5, 0.5, 0.3928], ["Si", 0.6667, 0.8333, 0.3928], ["Si", 0.5, 1.0, 0.3928], ["Si", 0.6667, 0.3333, 0.3928], ["Si", 0.8333, 0.6667, 0.3928], ["Si", 0.8333, 0.1667, 0.3928], ["C", 0.1667, 0.6667, 0.3785], ["C", 0.3333, 0.0, 0.3785], ["C", 0.1667, 0.1667, 0.3785], ["C", 0.3333, 0.5, 0.3785], ["C", 0.5, 0.8333, 0.3785], ["C", 0.5, 0.3333, 0.3785], ["C", 0.6667, 0.6667, 0.3785], ["C", 0.8333, 0.0, 0.3785], ["C", 0.6667, 0.1667, 0.3785], ["C", 0.8333, 0.5, 0.3785], ["C", 0.0, 0.8333, 0.3785], ["C", 0.0, 0.3333, 0.3785], ["H", 0.1667, 0.6667, 0.3542], ["H", 0.3333, 0.0, 0.3542], ["H", 0.1667, 0.1667, 0.3542], ["H", 0.3333, 0.5, 0.3542], ["H", 0.5, 0.8333, 0.3542], ["H", 0.5, 0.3333, 0.3542], ["H", 0.6667, 0.6667, 0.3542], ["H", 0.8333, 0.0, 0.3542], ["H", 0.6667, 0.1667, 0.3542], ["H", 0.8333, 0.5, 0.3542], ["H", 0.0, 0.8333, 0.3542], ["H", 0.0, 0.3333, 0.3542], ["Si", 0.0024, 0.5071, 0.0001], ["Si", 0.1634, 0.836, 0.0001], ["Si", 0.0051, 0.008, 0.0001], ["Si", 0.1601, 0.3369, 0.0004], ["Si", 0.3341, 0.6685, 0.9999], ["Si", 0.3357, 0.1675, 0.0002], ["Si", 0.4983, 0.5006, 0.9999], ["Si", 0.6679, 0.8359, 0.9991], ["Si", 0.4986, 0.9993, 0.9989], ["Si", 0.6696, 0.335, 0.9997], ["Si", 0.8338, 0.6695, 0.0003], ["Si", 0.831, 0.1648, 0.9996], ["C", 0.1693, 0.6708, 0.0143], ["C", 0.334, 0.0008, 0.0139], ["C", 0.1706, 0.1728, 0.0142], ["C", 0.3323, 0.5014, 0.0139], ["C", 0.5015, 0.8354, 0.0135], ["C", 0.5026, 0.3358, 0.0136], ["C", 0.6652, 0.6682, 0.0135], ["C", 0.8337, 0.001, 0.0138], ["C", 0.6647, 0.1661, 0.0134], ["C", 0.8333, 0.5026, 0.0141], ["C", 0.9986, 0.8366, 0.0144], ["C", 0.9946, 0.3345, 0.0144], ["Si", 0.1673, 0.6673, 0.057], ["Si", 0.3336, 0.9999, 0.0568], ["Si", 0.1675, 0.1677, 0.0569], ["Si", 0.3331, 0.5002, 0.0569], ["Si", 0.5004, 0.8339, 0.0567], ["Si", 0.5006, 0.3339, 0.0568], ["Si", 0.6662, 0.667, 0.0567], ["Si", 0.8331, 0.9999, 0.0568], ["Si", 0.6661, 0.1663, 0.0567], ["Si", 0.8331, 0.5002, 0.0569], ["Si", 0.9996, 0.8338, 0.057], ["Si", 0.9985, 0.3332, 0.057], ["C", 0.1667, 0.5, 0.0712], ["C", 0.3333, 0.8333, 0.0712], ["C", 0.1667, 1.0, 0.0712], ["C", 0.3333, 0.3333, 0.0712], ["C", 0.5, 0.6667, 0.0712], ["C", 0.5, 0.1667, 0.0712], ["C", 0.6667, 0.5, 0.0712], ["C", 0.8333, 0.8333, 0.0712], ["C", 0.6667, 1.0, 0.0712], ["C", 0.8333, 0.3333, 0.0712], ["C", 0.0, 0.6667, 0.0712], ["C", 0.0, 0.1667, 0.0712], ["Si", 0.1667, 0.5, 0.1141], ["Si", 0.3333, 0.8333, 0.1141], ["Si", 0.1667, 1.0, 0.1141], ["Si", 0.3333, 0.3333, 0.1141], ["Si", 0.5, 0.6667, 0.1141], ["Si", 0.5, 0.1667, 0.1141], ["Si", 0.6667, 0.5, 0.1141], ["Si", 0.8333, 0.8333, 0.1141], ["Si", 0.6667, 1.0, 0.1141], ["Si", 0.8333, 0.3333, 0.1141], ["Si", 0.0, 0.6667, 0.1141], ["Si", 0.0, 0.1667, 0.1141], ["C", 0.1667, 0.6667, 0.1284], ["C", 0.3333, 0.0, 0.1284], ["C", 0.1667, 0.1667, 0.1284], ["C", 0.3333, 0.5, 0.1284], ["C", 0.5, 0.8333, 0.1284], ["C", 0.5, 0.3333, 0.1284], ["C", 0.6667, 0.6667, 0.1284], ["C", 0.8333, 0.0, 0.1284], ["C", 0.6667, 0.1667, 0.1284], ["C", 0.8333, 0.5, 0.1284], ["C", 0.0, 0.8333, 0.1284], ["C", 0.0, 0.3333, 0.1284], ["Si", 0.1667, 0.6667, 0.1712], ["Si", 0.3333, 0.0, 0.1712], ["Si", 0.1667, 0.1667, 0.1712], ["Si", 0.3333, 0.5, 0.1712], ["Si", 0.5, 0.8333, 0.1712], ["Si", 0.5, 0.3333, 0.1712], ["Si", 0.6667, 0.6667, 0.1712], ["Si", 0.8333, 0.0, 0.1712], ["Si", 0.6667, 0.1667, 0.1712], ["Si", 0.8333, 0.5, 0.1712], ["Si", 0.0, 0.8333, 0.1712], ["Si", 0.0, 0.3333, 0.1712], ["C", 1.0, 0.5, 0.1853], ["C", 0.1667, 0.8333, 0.1853], ["C", 0.0, 0.0, 0.1853], ["C", 0.1667, 0.3333, 0.1853], ["C", 0.3333, 0.6667, 0.1853], ["C", 0.3333, 0.1667, 0.1853], ["C", 0.5, 0.5, 0.1853], ["C", 0.6667, 0.8333, 0.1853], ["C", 0.5, 1.0, 0.1853], ["C", 0.6667, 0.3333, 0.1853], ["C", 0.8333, 0.6667, 0.1853], ["C", 0.8333, 0.1667, 0.1853], ["Si", 1.0, 0.5, 0.2282], ["Si", 0.1667, 0.8333, 0.2282], ["Si", 0.0, 0.0, 0.2282], ["Si", 0.1667, 0.3333, 0.2282], ["Si", 0.3333, 0.6667, 0.2282], ["Si", 0.3333, 0.1667, 0.2282], ["Si", 0.5, 0.5, 0.2282], ["Si", 0.6667, 0.8333, 0.2282], ["Si", 0.5, 1.0, 0.2282], ["Si", 0.6667, 0.3333, 0.2282], ["Si", 0.8333, 0.6667, 0.2282], ["Si", 0.8333, 0.1667, 0.2282], ["C", 0.1667, 0.6667, 0.2425], ["C", 0.3333, 0.0, 0.2425], ["C", 0.1667, 0.1667, 0.2425], ["C", 0.3333, 0.5, 0.2425], ["C", 0.5, 0.8333, 0.2425], ["C", 0.5, 0.3333, 0.2425], ["C", 0.6667, 0.6667, 0.2425], ["C", 0.8333, 0.0, 0.2425], ["C", 0.6667, 0.1667, 0.2425], ["C", 0.8333, 0.5, 0.2425], ["C", 0.0, 0.8333, 0.2425], ["C", 0.0, 0.3333, 0.2425], ["H", 0.1667, 0.6667, 0.2668], ["H", 0.3333, 0.0, 0.2668], ["H", 0.1667, 0.1667, 0.2668], ["H", 0.3333, 0.5, 0.2668], ["H", 0.5, 0.8333, 0.2668], ["H", 0.5, 0.3333, 0.2668], ["H", 0.6667, 0.6667, 0.2668], ["H", 0.8333, 0.0, 0.2668], ["H", 0.6667, 0.1667, 0.2668], ["H", 0.8333, 0.5, 0.2668], ["H", 0.0, 0.8333, 0.2668], ["H", 0.0, 0.3333, 0.2668], ["Lu", 0.2884, 0.5528, 0.7474], ["Sc", 0.7795, 0.4623, 0.6873], ["O", 0.3574, 0.193, 0.8505], ["O", 0.9931, 0.9873, 0.6601], ["O", 0.026, 0.8665, 0.9001], ["Lu", 0.6682, 0.8554, 0.7587], ["O", 0.219, 0.3699, 0.8422], ["O", 0.1576, 0.8403, 0.9637], ["O", 0.3185, 0.6772, 0.839], ["Lu", 0.824, 0.837, 0.6862], ["O", 0.1826, 0.1889, 0.8969], ["O", 0.9546, 0.585, 0.7146], ["O", 0.3601, 0.7515, 0.7205], ["Sc", 0.984, 0.1415, 0.8789], ["Sc", 0.4863, 0.7168, 0.6874], ["O", 0.8219, 0.6556, 0.6605], ["O", 0.1854, 0.8517, 0.8483], ["O", 0.52, 0.5549, 0.8538], ["O", 0.3479, 0.0759, 0.7759], ["O", 0.1103, 0.4425, 0.7177], ["O", 0.8186, 0.9759, 0.9014], ["O", 0.5003, 0.5253, 0.6567], ["O", 0.6672, 0.3075, 0.6576], ["Lu", 0.4729, 0.181, 0.8156], ["O", 0.5108, 0.0109, 0.8353], ["O", 0.818, 0.1544, 0.962], ["O", 0.0068, 0.5201, 0.9636], ["O", 0.9993, 0.4954, 0.6594], ["Sc", 0.9397, 0.8915, 0.8148], ["Lu", 0.1979, 0.5122, 0.8752], ["Sc", 0.3892, 0.9446, 0.7464], ["Lu", 0.8982, 0.3486, 0.9354], ["O", 0.4967, 0.9932, 0.9603], ["Lu", 0.2816, 0.8041, 0.9344], ["O", 0.6997, 0.299, 0.8293], ["Sc", 0.1939, 0.0195, 0.8743], ["O", 0.903, 0.2589, 0.781], ["O", 0.6616, 0.8193, 0.6567], ["Lu", 0.9809, 0.7273, 0.7498], ["O", 0.5016, 0.823, 0.9043], ["Lu", 0.1429, 0.6824, 0.8144], ["O", 0.6769, 0.6788, 0.9113], ["Lu", 0.0559, 0.2282, 0.808], ["O", 0.4572, 0.0703, 0.7123], ["O", 0.7615, 0.9133, 0.8065], ["Lu", 0.6811, 0.7599, 0.8685], ["O", 0.1753, 0.3343, 0.6594], ["Lu", 0.2766, 0.2974, 0.9383], ["O", 0.2493, 0.3535, 0.7776], ["Lu", 0.4101, 0.5101, 0.812], ["Sc", 0.3827, 0.362, 0.8742], ["O", 0.1767, 0.6788, 0.8959], ["O", 0.1767, 0.8661, 0.7246], ["O", 0.0377, 0.044, 0.8458], ["O", 0.6685, 0.8379, 0.9607], ["Lu", 0.6849, 0.5019, 0.9317], ["Lu", 0.6143, 0.5235, 0.7494], ["Sc", 0.6758, 0.9982, 0.9294], ["Lu", 0.4971, 0.1585, 0.9291], ["O", 0.4971, 0.9809, 0.6572], ["O", 0.8054, 0.5001, 0.7661], ["Lu", 0.7119, 0.0926, 0.8087], ["Sc", 0.0032, 0.3267, 0.6811], ["O", 0.9746, 0.5219, 0.8424], ["O", 0.3428, 0.1753, 0.6577], ["O", 0.8348, 0.1592, 0.6582], ["O", 0.6939, 0.1765, 0.9071], ["O", 0.0161, 0.0258, 0.9636], ["O", 0.8327, 0.477, 0.9014], ["Sc", 0.4875, 0.6574, 0.9331], ["O", 0.5044, 0.6489, 0.7735], ["O", 0.3487, 0.1718, 0.9629], ["O", 0.6769, 0.3332, 0.9615], ["O", 0.1309, 0.6041, 0.7696], ["O", 0.348, 0.9868, 0.9006], ["O", 0.674, 0.9062, 0.7104], ["Sc", 0.2302, 0.1593, 0.7596], ["O", 0.9988, 0.3351, 0.8939], ["Sc", 0.9311, 0.4084, 0.7475], ["O", 0.5992, 0.4129, 0.7102], ["Lu", 0.6505, 0.0941, 0.6905], ["O", 0.4879, 0.3369, 0.9101], ["O", 0.4931, 0.4982, 0.9617], ["Lu", 0.8906, 0.8608, 0.9347], ["O", 0.8275, 0.6707, 0.9629], ["O", 0.0466, 0.0478, 0.7819], ["O", 0.3379, 0.4899, 0.9068], ["O", 0.7922, 0.7465, 0.7374], ["Lu", 0.9852, 0.677, 0.8781], ["Lu", 0.3891, 0.3595, 0.6879], ["O", 0.2408, 0.1696, 0.7156], ["Sc", 0.8184, 0.3154, 0.8673], ["O", 0.1448, 0.3428, 0.9638], ["Lu", 0.7803, 0.5184, 0.8137], ["O", 0.3464, 0.6762, 0.9623], ["O", 0.575, 0.9857, 0.769], ["O", 0.175, 0.8409, 0.6599], ["O", 0.4455, 0.5488, 0.7165], ["O", 0.8271, 0.7087, 0.8468], ["O", 0.8225, 0.2964, 0.7097], ["Lu", 0.1616, 0.6796, 0.6918], ["O", 0.8784, 0.1838, 0.8445], ["Sc", 0.2709, 0.0224, 0.6904], ["Sc", 0.3796, 0.8668, 0.8651], ["O", 0.5494, 0.4212, 0.7975], ["O", 0.3208, 0.6631, 0.6588], ["O", 0.9828, 0.7396, 0.798]]}, "definitions": "The barrier for holes is the channel's valence edge less the insulator's, and that for electrons is the insulator's conduction edge less the channel's. By our own rule, the glass's valence edge passes over one filled level for every 20 anions, which in oxides usually puts it 0.2 to 0.7 eV under the highest, and with nitrogen can put it further. Its conduction edge passes over up to as many empty levels that are spread over fewer than ten atoms.", "run_times": ["r²SCAN and HSE06 on the channel's crystal (8 atoms): 8 s on 16 vCPUs (Intel Xeon).", "melt, quench and vibrations of the glass with PET-MAD, 6 runs (100 atoms): 1,513 to 2,542 s each on 4 vCPUs (AMD EPYC).", "r²SCAN relaxation of the glass in the DFT code, 6 runs (100 atoms): 186 to 622 s each on 16 vCPUs (AMD EPYC, Intel Xeon).", "levels of the glass in the DFT code, once with HSE06 and twice with dielectric-dependent PBE0, 6 runs (100 atoms): 403 to 623 s each on 16 vCPUs (AMD EPYC).", "melt and quench of the insulator on the channel with PET-MAD, 10 runs (275 atoms): 1,389 to 2,913 s each on 16 vCPUs (AMD EPYC).", "r²SCAN relaxation of the stack in the DFT code, 10 runs (371 atoms): 199 to 428 s each on 16 vCPUs (AMD EPYC, Intel Xeon)."]}